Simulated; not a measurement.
{"formula": "Y2In5Ge", "space_group": "Pmmm", "property": "optical response and colour of a metal", "method": {"name": "r²SCAN", "program": "dft", "known_error": "In our tests on 21 metals, its reflectance near 633 nm missed the measured one by 4 percentage points in the median, but by 19 to 28 in copper, TiN and AuAl₂, and in an earlier test by 38 in VN."}, "notes": ["The spectrum is that of independent particles, without local fields or spin–orbit coupling. The free electrons' damping isn't calculated, but taken as 0.1 eV. The transitions between bands are smeared by 0.1 eV, and their lifetimes, which would smooth peaks and dips, are left out.", "A reflectance is a flat surface's at normal incidence, and the colour is that of its mirror reflection in daylight. They and ε are means over polarisations. The film is free-standing and has that mean ε, and the sunlight is AM1.5G. The sphere is far smaller than the wavelength, and a value for a range is a mean over photon energy.", "The lowest plasmon is taken as the first energy at which ε₁ rises through zero with an ε₂ under 2, or under 5 if that zero is sharp. The strongest peak of energy loss can lie far higher. Over 8 eV ε₁ often grazes zero, so the plasmon can be many eV wide, and another zero could have counted. Its energy hasn't been tested against measurement."], "values": {"unscreened_plasma_energy_of_free_electrons_eV": 5.6, "least_unscreened_plasma_energy_over_polarisations_eV": 5.31, "polarisation_of_plasmon_and_onset": "none, as they are those of the mean ε", "lowest_plasmon_eV": 12.65, "interband_onset_eV": null, "reflectance_percent": {"450 nm": 71, "550 nm": 71, "633 nm": 70, "650 nm": 69}, "permittivity_at_633_nm": {"ε1": -15, "ε2": 27}, "interband_ε2": {"0.5 eV": 117, "0.75 eV": 62, "1 eV": 39, "1.25 eV": 36, "1.5 eV": 31, "2 eV": 26, "3 eV": 10, "5 eV": 6.7}, "plasmonic_quality_−ε1/ε2_at_633_nm": 0.54, "colour_CIELAB": {"L*": 87, "a*": -1, "b*": 0, "C*": 1}, "sunlight_absorbed_by_an_opaque_piece_percent": 27, "daylight_through_a_10_nm_film_percent": 16, "width_of_hyperbolic_range_eV": 0.0, "absorption_of_a_small_sphere_in_water_um2_per_um3": {"400 to 700 nm": 12, "700 to 1350 nm": 3.4}, "mean_interband_ε2_from_800_to_2500_nm": 51}, "structure": {"cell": {"a": 4.449, "b": 4.768, "c": 8.985}, "sites": [["Y", "2q", 0, 0, 0.2651], ["In", "1b", 0.5, 0, 0], ["In", "1e", 0, 0.5, 0], ["In", "1g", 0, 0.5, 0.5], ["In", "2t", 0.5, 0.5, 0.2541], ["Ge", "1d", 0.5, 0, 0.5]], "relaxed_in": "r²SCAN", "starting_structure": "a calculated one, made by putting other elements into a structure from the Materials Project or the Crystallography Open Database and relaxing it with the learned potential PET-OMat"}, "ground_state": {"method": "r²SCAN", "program": "dft", "energy_above_hull_meV_per_atom": 29, "magnetic_order": "none"}, "notes_on_the_results": {"notes": ["The free electrons' plasma energy is 5.60 eV (5.6 along a, 5.9 along b and 5.3 along c). With the transitions between bands, the lowest plasmon lies at 12.65 eV, where the mean ε₁ rises through zero and ε₂, with the free electrons' part, is 0.19.", "The mean ε₂ of the transitions between bands is already over 1 at 0.3 eV, the lowest energy that is looked at, so no onset is given. A clear window, in which it stays under 1 just above the plasmon, is looked for only where the plasmon lies under 5 eV.", "The absorption of a small sphere of it in water has no strong, clear peak between 0.5 and 5 eV, but rises to 78 μm² per μm³ by 5 eV. The sphere's plasmon needs ε₁ near −3.5 and a small ε₂."]}, "run_times": {"this_property": ["r²SCAN single point with independent-particle optics (8 atoms, 320 k-points, 160-point k-mesh for the optics, 116 bands, k·p interpolation between the k-points): 89 s on 4 vCPUs (AMD EPYC)."]}}